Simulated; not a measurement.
{"formula": "LaMoN3", "space_group": "P2_1/m", "property": "elastic stiffness", "method": {"name": "r²SCAN, from the stresses under small strains with the atoms relaxed, at 0 K", "program": "dft", "known_error": "In our tests of r²SCAN on semiconductors and insulators without moments, the bulk modulus was typically 6% from the measured one (167 crystals), and the shear modulus 4%, mostly too high (57)."}, "notes": ["The remaining notes are on the crystal's structure and ground state.", "The gap in r²SCAN is typically 20 to 30% too narrow, by our tests."], "caution": "Some of these results are doubtful; see the notes after them.", "values": {"bulk_modulus_GPa": null, "shear_modulus_GPa": null, "young_modulus_GPa": null, "poisson_ratio": null, "elastically_stable": null, "elastic_constants_GPa": null, "density_g_per_cm3": 5.45}, "structure": {"cell": {"a": 5.816, "b": 3.893, "c": 7.88, "beta": 109.04}, "sites": [["La", "2e", 0.2452, 0.25, 0.191], ["Mo", "2e", 0.1437, 0.25, 0.6679], ["N", "2e", 0.0403, 0.25, 0.865], ["N", "2e", 0.4653, 0.25, 0.734], ["N", "2e", 0.9753, 0.25, 0.3901]], "relaxed_in": "r²SCAN", "starting_structure": "a calculated one from the Materials Project"}, "ground_state": {"method": "r²SCAN", "program": "dft", "energy_above_hull_meV_per_atom": 31, "magnetic_order": "none"}, "notes_on_the_results": {"notes": ["Two cells with opposite strains lie on average 0.09 meV per atom lower than they would if their stress were linear in the strain, so the stresses give no reliable elastic constants. That happens where the structure is a shallow saddle at 0 K, so that a small strain of either sign tips its atoms off their places.", "A linear fit to the stresses all the same gives, in GPa, C₁₁ = 171, C₁₂ = 107, C₁₃ = 75.7, C₂₂ = 230, C₂₃ = 99.1, C₃₃ = 137, C₄₄ = 67.9, C₅₅ = 27.0, C₆₆ = 35.6, C₁₅ = 12.4, C₂₅ = 2.6, C₃₅ = −4.1, C₄₆ = −13.1 (atoms relaxed under strains of about 1%, x along a and y in the plane of a and b). Hill's mean of those gives a bulk modulus of 117 GPa and a shear modulus of 39.8 GPa. These numbers may be far off, and don't count as results.", "The remaining notes are on the crystal's structure and ground state.", "The crystal lies 31 meV per atom above another structure of this formula, one from the Materials Project in space group C2/c."]}, "run_times": {"this_property": ["r²SCAN relaxation in a fixed cell for the elastic constants, 9 runs (10 atoms, 120 k-points): from 13 s (6 steps) to 31 s (9 steps) on 16 vCPUs (Intel Xeon), summing to 3.3 min."]}}